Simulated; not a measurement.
{"material": "amorphous SiO₂/largely crystalline HfO₂ with an oxide layer of 75% V and 25% Nb", "family": "dipole layers between amorphous silica and largely crystalline hafnia", "design": {"dopant": "V", "codopant": "Nb", "share": 25}, "added_cations_1e14_per_cm2": {"Nb": 1.81, "V": 5.44}, "method": "Learned potentials made this structure. NEP89 quenched the two films, and PET-MAD relaxed them, and then, with every mass set to 25 u, melted the middle of the stack at 5000 K, held it at 3200 K for 4.5 ps, cooled it to 1400 K in 9 ps and then to 100 K, and relaxed it. r²SCAN at 500 eV (PAW, Γ point, dipole correction) then relaxed it for up to 12 steps, towards 0.12 eV/Å. Atoms tagged 0 stayed where the potentials put them, and those tagged 2 moved as one body. The undoped stacks' and crystalline oxides' values were calculated beforehand in the DFT code, with the same PAW files. A threshold shift is the vacuum step of a blank, which is the same stack with a layer of HfO₂, less this stack's.", "check_against_measurements": "This method missed its check: for six elements, differences between mean shifts were 0.32 V off, where 0.25 was allowed and predicting no change gives 0.44. That supports a large change's direction, and not its size. The other quantities are unchecked. No measured shift was compared for Nb. No measured shift was compared for V.", "limits": "There is no silicon channel, gate metal or fixed charge, and the layer was put at the interface by hand. The potentials have no explicit long-range electrostatics. PET-MAD's energies favour large dipoles more than r²SCAN's do, so it probably exaggerates differences between layers. The slab's free faces can set its gap. The melt's height is fixed by an assumed volume for each oxide, which the added thickness mostly repeats.", "note": "This is one small glass. Its step scatters from glass to glass by 0.6 to 1.2 V, depending on the layer, so only the mean of many is a prediction. A state's shares are as the DFT code divides it among the atoms, and another division would give other shares.", "zero_of_the_shifts": "The blank only adds HfO₂ to HfO₂, which should shift nothing, yet its vacuum step lies 0.26 ± 0.05 V from that of the stack with no layer, for an unknown cause. So the zero of these shifts is unsure by about that much, and those from the blank were mostly more negative than the measured ones.", "threshold_shift_of_all_cells_V": {"mean": -0.271, "standard_error": 0.072, "cells": 125, "mean_from_the_stack_with_no_layer": -0.012}, "r2SCAN": {"vacuum_step_hafnia_less_silica_eV": -1.55, "slab_gap_eV": 2.141, "highest_filled_state_shares": {"O": 0.96, "Si": 0.0, "Hf": 0.02, "V": 0.02, "Nb": 0.0}, "lowest_empty_state_shares": {"O": 0.27, "Si": 0.0, "Hf": 0.03, "V": 0.7, "Nb": 0.0}, "threshold_shift_V": 0.057, "largest_force_left_eV_per_angstrom": 0.275, "dopants": {"Nb": {"effective_coordination_number": 4.24, "oxygen_bond_angstrom": 1.883, "share_of_its_oxygens_on_Si": 0.25, "share_of_its_oxygens_on_Hf": 0.5}, "V": {"effective_coordination_number": 3.66, "oxygen_bond_angstrom": 1.695, "share_of_its_oxygens_on_Si": 0.14, "share_of_its_oxygens_on_Hf": 0.43}}, "Si_O_Si_bridges": 45, "oxygens_on_one_Si": 6, "O_O_bonds": 0}, "HSE06_on_that_structure": {"vacuum_step_hafnia_less_silica_eV": -1.645, "slab_gap_eV": 3.328}, "structure_from_the_learned_potentials": {"cell_angstrom": [10.5, 10.5, 30.0], "elements": "O Si Si O O Si Si O O Si O O Si O O O O O Si O O O O O O O O O Si O O Si O O O Si Si O O O Si O O O Si O O Si O O Si Si Si O Si O O O O Si O O Si Si Si O Si Si O O O O Hf Hf O Hf Hf O O O Hf Hf O O O O O O O O O O Hf O O O Hf Hf Hf O O O O O O Hf O Hf O O O O O O O O O Hf Hf Hf O O O Hf O O O Hf O O Hf Hf Hf O O Hf O O Hf O O Hf O Hf O O O O O O O O O V O Nb Nb V O O O O O V O V O O O O V V", "tags": "1000101111101001001100001010101011101111000010000101110001101010001001101211121122121222121222211212211122211212112222212111111212112122221111221111111111111111111111111111", "positions_angstrom": [[10.182, 10.38, 10.293], [2.773, 7.508, 6.204], [5.548, 6.995, 7.008], [3.584, 1.217, 7.949], [3.168, 10.182, 12.665], [3.217, 6.475, 8.715], [0.034, 4.868, 10.65], [3.148, 3.604, 12.71], [4.12, 10.243, 10.081], [4.102, 7.119, 15.559], [8.35, 2.497, 9.314], [2.497, 7.604, 7.804], [3.264, 8.574, 13.048], [8.548, 8.969, 6.046], [0.393, 4.509, 6.783], [10.272, 9.092, 12.919], [6.854, 7.806, 7.52], [10.115, 5.268, 9.146], [3.941, 1.255, 9.523], [1.315, 1.384, 14.816], [9.142, 8.653, 8.617], [6.147, 5.694, 6.247], [2.276, 0.732, 5.817], [8.913, 0.657, 7.584], [1.378, 4.005, 10.757], [10.33, 0.14, 5.439], [10.352, 1.249, 12.472], [8.212, 4.478, 7.49], [9.829, 10.305, 11.898], [4.796, 1.503, 5.667], [9.278, 4.084, 11.293], [2.027, 4.667, 6.737], [4.069, 4.3, 10.335], [1.331, 5.057, 15.31], [5.299, 2.104, 9.847], [0.05, 9.358, 9.037], [5.428, 3.722, 9.687], [2.021, 7.769, 12.449], [3.453, 8.28, 14.604], [2.825, 6.676, 10.258], [6.69, 4.342, 6.947], [7.545, 0.778, 5.323], [4.416, 7.71, 6.052], [2.776, 3.269, 6.327], [7.16, 0.597, 11.437], [5.593, 3.934, 8.09], [2.401, 5.958, 5.769], [9.656, 5.201, 7.598], [9.346, 6.672, 6.988], [7.588, 2.122, 11.759], [8.824, 0.057, 6.051], [2.859, 3.484, 11.117], [1.515, 7.293, 10.994], [0.953, 8.337, 9.914], [1.202, 10.078, 6.144], [2.55, 5.073, 8.225], [4.798, 6.534, 8.369], [0.333, 6.263, 11.39], [2.84, 1.981, 10.469], [6.364, 1.635, 6.08], [6.763, 4.261, 10.42], [6.475, 1.238, 7.662], [8.018, 3.274, 10.719], [3.366, 1.736, 6.434], [7.773, 1.135, 8.646], [0.888, 9.844, 7.735], [4.451, 9.967, 11.646], [8.456, 7.984, 7.312], [6.737, 3.186, 5.835], [5.72, 0.334, 12.077], [7.283, 0.196, 9.858], [1.851, 8.677, 5.551], [6.484, 0.54, 18.919], [4.656, 2.051, 24.251], [9.88, 1.938, 20.795], [8.134, 3.044, 20.521], [2.916, 5.656, 19.374], [2.905, 0.903, 24.675], [4.444, 4.268, 19.107], [6.759, 10.328, 16.954], [2.903, 9.968, 23.148], [6.408, 9.967, 23.146], [7.563, 7.209, 18.481], [4.656, 3.304, 22.669], [6.386, 1.872, 20.612], [6.408, 8.594, 24.616], [9.906, 8.593, 24.627], [8.167, 8.556, 22.664], [9.807, 5.348, 16.984], [2.904, 6.155, 24.676], [6.43, 9.683, 20.994], [4.656, 0.579, 22.86], [9.903, 4.713, 23.152], [8.155, 5.832, 22.856], [6.407, 0.902, 24.674], [2.823, 4.458, 21.044], [8.051, 8.336, 20.466], [4.655, 7.302, 24.248], [4.718, 2.977, 20.581], [1.148, 8.556, 22.664], [8.158, 3.306, 22.667], [9.954, 9.652, 20.959], [6.472, 7.065, 20.78], [3.032, 9.718, 20.999], [1.155, 0.583, 22.859], [2.902, 4.715, 23.154], [4.654, 5.829, 22.861], [9.877, 0.502, 19.26], [8.189, 4.563, 19.171], [6.407, 3.344, 24.622], [8.277, 9.652, 18.944], [8.158, 0.582, 22.856], [9.712, 6.455, 14.338], [6.314, 4.372, 20.947], [1.154, 3.304, 22.672], [2.901, 8.595, 24.616], [6.405, 6.154, 24.675], [8.158, 2.049, 24.25], [6.405, 4.716, 23.151], [6.29, 5.541, 19.109], [4.657, 8.554, 22.664], [2.676, 10.172, 16.831], [9.837, 3.387, 14.645], [1.088, 3.118, 20.628], [0.116, 0.642, 17.337], [9.757, 7.119, 20.346], [9.976, 4.457, 20.975], [8.157, 7.302, 24.247], [1.317, 1.465, 19.39], [9.901, 3.341, 24.626], [9.978, 5.527, 19.021], [1.036, 8.17, 20.558], [1.152, 7.302, 24.249], [8.165, 8.411, 15.643], [9.902, 6.15, 24.677], [9.906, 9.964, 23.15], [9.905, 0.898, 24.677], [1.153, 5.83, 22.861], [4.848, 8.221, 20.488], [3.098, 7.042, 16.838], [4.618, 6.751, 19.063], [1.796, 8.458, 17.308], [2.905, 3.344, 24.627], [1.155, 2.049, 24.254], [8.231, 10.133, 12.136], [5.547, 9.098, 18.736], [5.766, 4.197, 13.18], [4.598, 8.382, 12.069], [1.393, 9.489, 19.094], [1.214, 6.949, 18.739], [5.525, 7.678, 16.121], [0.488, 8.459, 15.846], [2.844, 7.191, 20.745], [6.033, 3.282, 16.576], [5.836, 2.21, 17.918], [9.67, 8.286, 14.591], [6.824, 8.535, 17.164], [10.236, 1.695, 14.186], [2.916, 1.901, 21.129], [2.284, 2.391, 17.133], [6.229, 4.912, 17.203], [9.305, 0.543, 14.803], [4.649, 3.18, 15.343], [2.765, 0.61, 19.954], [4.23, 0.944, 19.248], [4.393, 4.164, 13.942], [4.194, 5.799, 14.66], [7.362, 2.882, 15.821], [8.275, 1.678, 18.954], [1.174, 4.403, 19.04], [10.258, 4.988, 15.351], [1.621, 1.069, 16.565]]}, "structure_after_r2SCAN": {"cell_angstrom": [10.5, 10.5, 30.0], "elements": "O Si Si O O Si Si O O Si O O Si O O O O O Si O O O O O O O O O Si O O Si O O O Si Si O O O Si O O O Si O O Si O O Si Si Si O Si O O O O Si O O Si Si Si O Si Si O O O O Hf Hf O Hf Hf O O O Hf Hf O O O O O O O O O O Hf O O O Hf Hf Hf O O O O O O Hf O Hf O O O O O O O O O Hf Hf Hf O O O Hf O O O Hf O O Hf Hf Hf O O Hf O O Hf O O Hf O Hf O O O O O O O O O V O Nb Nb V O O O O O V O V O O O O V V", "tags": "1000101111101001001100001010101011101111000010000101110001101010001001101211121122121222121222211212211122211212112222212111111212112122221111221111111111111111111111111111", "positions_angstrom": [[10.188, 10.468, 10.187], [2.773, 7.508, 6.204], [5.548, 6.995, 7.008], [3.584, 1.217, 7.949], [3.218, 10.134, 12.659], [3.217, 6.475, 8.715], [0.04, 4.869, 10.64], [3.185, 3.596, 12.673], [4.162, 10.241, 10.088], [4.43, 7.088, 15.357], [8.364, 2.493, 9.309], [2.497, 7.604, 7.804], [3.311, 8.53, 13.032], [8.548, 8.969, 6.046], [0.393, 4.509, 6.783], [10.448, 9.133, 12.674], [6.854, 7.806, 7.52], [10.115, 5.268, 9.146], [3.958, 1.251, 9.519], [1.775, 1.338, 14.529], [9.142, 8.653, 8.617], [6.147, 5.694, 6.247], [2.276, 0.732, 5.817], [8.913, 0.657, 7.584], [1.391, 4.017, 10.751], [10.33, 0.14, 5.439], [10.556, 1.318, 12.328], [8.212, 4.478, 7.49], [9.925, 10.408, 11.795], [4.796, 1.503, 5.667], [9.292, 4.084, 11.287], [2.027, 4.667, 6.737], [4.071, 4.3, 10.305], [1.868, 5.13, 14.911], [5.311, 2.106, 9.857], [0.05, 9.358, 9.037], [5.44, 3.724, 9.68], [2.061, 7.706, 12.474], [3.48, 8.228, 14.615], [2.83, 6.69, 10.256], [6.69, 4.342, 6.947], [7.545, 0.778, 5.323], [4.416, 7.71, 6.052], [2.776, 3.269, 6.327], [7.206, 0.617, 11.447], [5.593, 3.934, 8.09], [2.401, 5.958, 5.769], [9.656, 5.201, 7.598], [9.346, 6.672, 6.988], [7.566, 2.158, 11.743], [8.824, 0.057, 6.051], [2.868, 3.478, 11.085], [1.522, 7.298, 10.997], [0.957, 8.375, 9.953], [1.202, 10.078, 6.144], [2.55, 5.073, 8.225], [4.798, 6.534, 8.369], [0.335, 6.271, 11.368], [2.844, 1.973, 10.453], [6.364, 1.635, 6.08], [6.793, 4.286, 10.355], [6.475, 1.238, 7.662], [8.025, 3.291, 10.699], [3.366, 1.736, 6.434], [7.773, 1.135, 8.646], [0.888, 9.844, 7.735], [4.508, 9.932, 11.643], [8.456, 7.984, 7.312], [6.737, 3.186, 5.835], [5.787, 0.271, 12.099], [7.299, 0.2, 9.87], [1.851, 8.677, 5.551], [7.11, 0.718, 18.492], [5.262, 2.129, 23.879], [10.535, 2.017, 20.387], [8.762, 3.129, 20.138], [3.537, 5.788, 18.908], [3.511, 0.981, 24.303], [5.093, 4.375, 18.688], [7.32, 10.387, 16.57], [3.509, 10.047, 22.776], [7.015, 10.045, 22.774], [8.048, 7.386, 18.063], [5.262, 3.382, 22.297], [7.017, 2.004, 20.227], [7.014, 8.672, 24.244], [10.512, 8.671, 24.255], [8.773, 8.634, 22.292], [10.41, 5.412, 16.687], [3.51, 6.233, 24.304], [6.998, 9.756, 20.654], [5.262, 0.658, 22.488], [10.51, 4.792, 22.78], [8.762, 5.91, 22.484], [7.013, 0.98, 24.302], [3.464, 4.559, 20.642], [8.623, 8.456, 20.125], [5.262, 7.38, 23.876], [5.357, 3.153, 20.216], [1.754, 8.634, 22.292], [8.764, 3.384, 22.295], [10.534, 9.728, 20.646], [7.077, 7.158, 20.396], [3.566, 9.812, 20.518], [1.761, 0.661, 22.487], [3.509, 4.793, 22.782], [5.261, 5.907, 22.489], [10.467, 0.552, 18.902], [8.785, 4.672, 18.812], [7.014, 3.422, 24.25], [8.825, 9.816, 18.652], [8.764, 0.661, 22.484], [10.098, 6.4, 14.08], [6.928, 4.489, 20.584], [1.761, 3.383, 22.3], [3.508, 8.673, 24.244], [7.012, 6.232, 24.302], [8.764, 2.128, 23.877], [7.012, 4.794, 22.779], [6.912, 5.641, 18.713], [5.263, 8.632, 22.292], [3.114, 10.163, 16.652], [10.325, 3.407, 14.507], [1.726, 3.194, 20.259], [0.655, 1.012, 17.037], [10.284, 7.181, 19.999], [10.613, 4.521, 20.606], [8.764, 7.38, 23.875], [2.054, 1.441, 19.066], [10.508, 3.42, 24.254], [10.621, 5.569, 18.704], [1.54, 8.238, 20.164], [1.758, 7.381, 23.876], [8.425, 8.365, 15.228], [10.509, 6.228, 24.304], [10.512, 10.042, 22.777], [10.512, 0.977, 24.305], [1.76, 5.908, 22.488], [5.434, 8.3, 20.128], [3.537, 6.849, 16.698], [5.257, 6.86, 18.685], [2.191, 8.431, 16.901], [3.512, 3.422, 24.255], [1.761, 2.127, 23.882], [8.352, 10.244, 12.148], [6.023, 9.285, 18.395], [5.828, 4.137, 12.817], [4.642, 8.339, 12.065], [1.464, 9.396, 18.548], [1.748, 6.946, 18.43], [5.793, 7.828, 15.784], [0.745, 8.519, 15.606], [3.427, 7.323, 20.287], [6.54, 3.483, 16.113], [6.58, 2.34, 17.394], [9.966, 8.229, 14.31], [7.155, 8.615, 16.826], [10.649, 1.705, 14.048], [3.575, 2.039, 20.895], [2.949, 2.454, 16.75], [6.811, 5.092, 16.77], [9.706, 0.607, 14.718], [4.969, 3.357, 15.152], [3.518, 0.836, 19.696], [4.926, 1.284, 18.912], [4.553, 4.217, 13.721], [4.57, 5.925, 14.288], [7.686, 3.158, 15.08], [8.89, 1.807, 18.575], [1.798, 4.41, 18.657], [10.793, 5.021, 15.057], [2.194, 1.146, 16.271]]}, "run_times": ["melt and quench of 2 cells with the learned potential PET-MAD, 64 runs (172 atoms): 3,737 to 7,446 s each on 4 vCPUs (AMD EPYC, Intel Xeon).", "r²SCAN relaxation, 128 runs (172 atoms): 113 to 1,363 s each on 16 vCPUs (AMD EPYC, Intel Xeon).", "HSE06 single point, 4 runs (172 atoms): 660 to 1,230 s each on 16 vCPUs (AMD EPYC, Intel Xeon)."]}